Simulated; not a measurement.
{"formula": "Sc3AlGe2", "space_group": "Immm", "property": "Bader charges", "method": {"name": "r²SCAN, with Bader's analysis of the density", "program": "our DFT code", "known_error": "In our tests on over 100 crystals, our DFT code's and VASP's mean charges of an element differed by 0.01 e in the median, and by about 0.3 e at most, in perchlorates, where our DFT code's match a calculation with all the electrons."}, "notes": ["Sites are numbered by element in the order of the structure's list, and are given only where an element's atoms differ by 0.05 e or more.", "A Bader charge is not an oxidation state: in a salt it's usually smaller, and in an alloy it also counts how the atoms share the space.", "Our own script averages the atoms' charges, and gives any maximum of the density on a bond between two like atoms of a non-metal or metalloid to those atoms.", "Electrons between the atoms, as in an electride, count as an atom's unless the density has a maximum there."], "values": {"mean_charges_e": {"Sc": 1.44, "Al": 0.08, "Ge": -2.21}, "charges_of_unlike_sites_e": {"Sc1": 1.34, "Sc2": 1.5}, "mean_basin_volumes_Å3": {"Sc": 12.2, "Al": 17.1, "Ge": 30.9}}, "structure": {"cell": {"a": 3.919, "b": 4.084, "c": 14.422}, "sites": [["Sc", "2a", 0, 0, 0], ["Sc", "4j", 0.5, 0, 0.1735], ["Al", "2c", 0.5, 0.5, 0], ["Ge", "4j", 0.5, 0, 0.3651]], "relaxed_in": "r²SCAN", "starting_structure": "a calculated one from the Alexandria database"}, "ground_state": {"method": "r²SCAN", "program": "our DFT code", "energy_above_hull_meV_per_atom": 38, "magnetic_order": "none"}, "run_times": {"this_property": ["Our DFT code, r²SCAN single point with Bader charges (6 atoms, 800 k-points): 18 s on 4 vCPUs (AMD EPYC)."]}}